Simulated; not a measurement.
{"formula": "Na3NpO4(OH)2·6H2O", "space_group": "C2/c", "property": "refractive index and optical absorption", "method": {"name": "r²SCAN with spin–orbit coupling, by independent particles, with the shift that would give HSE06's gap without the coupling, and without excitons, local fields or phonons", "program": "dft", "known_error": "In our tests it missed 15 measured gaps of compounds of Tl, Pb or Bi by 0.4 eV on average, mostly too low, and eight refractive indices were 4% too high."}, "notes": ["Each transition is smeared by 0.1 eV, which limits how well an onset is placed.", "The remaining notes are on the crystal's structure and ground state.", "Where empty 5f levels set the gap, that in r²SCAN+rVV10 can be far narrower than a hybrid functional's, and we haven't tested it against measurement.", "With spin–orbit coupling a gap in r²SCAN+rVV10 is usually too narrow, so it needn't be nearer the real one than the gap without."], "structure": {"cell": {"a": 12.942, "b": 8.737, "c": 10.919, "beta": 118.07}, "sites": [["Na", "4e", 0, 0.5818, 0.25], ["Na", "8f", 0.1286, 0.1599, 0.3843], ["Np", "4c", 0.25, 0.25, 0], ["O", "8f", 0.0622, 0.0438, 0.1682], ["O", "8f", 0.0962, 0.3795, 0.0048], ["O", "8f", 0.1329, 0.391, 0.272], ["O", "8f", 0.1551, 0.233, 0.8036], ["O", "8f", 0.1562, 0.3267, 0.5623], ["O", "8f", 0.1936, 0.0597, 0.0246], ["H", "8f", 0.0233, 0.333, 0.9903], ["H", "8f", 0.0832, 0.0598, 0.7065], ["H", "8f", 0.0996, 0.0546, 0.1092], ["H", "8f", 0.1349, 0.3827, 0.1833], ["H", "8f", 0.1311, 0.4354, 0.5436], ["H", "8f", 0.1672, 0.3019, 0.6552], ["H", "8f", 0.2035, 0.4463, 0.3361]], "relaxed_in": "r²SCAN+rVV10", "starting_structure": "a calculated one from the Materials Project"}, "values": {"refractive_index_at_long_wavelengths": 1.63, "electronic_permittivity": 2.65, "refractive_index_at_589_nm": 1.66, "refractive_index_at_589_nm_by_polarisation": {"along a": 1.58, "along b": 1.66, "perpendicular to the ab plane": 1.72}, "birefringence_at_long_wavelengths": 0.129, "birefringence_at_589_nm": 0.143, "abbe_number": 31, "onset_of_direct_absorption_at_1_per_μm_eV": 3.78, "onset_above_band_gap_eV": 0.4, "onset_of_direct_absorption_at_10_per_μm_eV": 4.71, "direct_absorption_at_589_nm_per_μm": 0, "efficiency_of_an_ideal_solar_cell_0.5_μm_thick_by_direct_absorption_percent": 0.4}, "ground_state": {"method": "r²SCAN+rVV10", "program": "dft", "energy_above_hull_meV_per_atom": 2, "magnetic_order": "none"}, "notes_on_the_results": {"notes": ["Every transition is moved up by 1.88 eV, which without the coupling would make the least direct gap 3.69 eV, as in HSE06. The coupling narrows r²SCAN's least direct gap by 0.31 eV, to 1.50 eV, which the shift makes 3.38 eV. It narrows r²SCAN's band gap by 0.31 eV, and the same change turns the 3.69 eV in HSE06 into 3.38 eV.", "Direct absorption that is under 1 per μm, but can still matter in a thick piece, begins at the least direct gap of 3.38 eV.", "The polarisations' onsets lie close together: their spread, from where one reaches 1 per μm to where all do, is 0.08 eV.", "Up to 10 eV, the mean ε₂, smoothed, has 7 peaks, of which the lowest in energy and the most prominent are 0.39 at 3.9 eV, 1.3 at 5.1 eV, 1.8 at 7.8 eV and 2.2 at 9.0 eV.", "Without the coupling, by the same functional and shift, absorption would reach 1 per μm at 4.57 eV, which is 0.88 eV above its band gap of 3.69 eV; the spread between polarisations would be 0.16 eV; the index at 589 nm would be 1.66; the Abbe number would be 32.8; a film's efficiency would be 0.1%.", "Local fields would lower the index and the absorption most for light polarised perpendicular to its layers. In our tests on four layered semiconductors, that index less the one within the layers was 0.2 to 0.6 too high, so a large birefringence may be half the real one, and a small one many times too small or of the wrong sign. With an empty 5f shell, the real absorption can begin far under HSE06's gap. UO₃'s begins about 1 eV under it (Wei et al., Chem. Sci. 16, 6744, 2025), and uranyl salts absorb from 2.5 eV (Skrodzki et al., Sci. Rep. 8, 11629, 2018), though our HSE06 gives UO₂F₂ a gap of 5.0 eV. The shift exceeds the unshifted direct gap with the coupling, so the strength of the absorption near the edge is uncertain. r²SCAN misplaces the f levels of Np, so the transitions from or to them are unreliable."]}, "run_times": {"this_property": ["r²SCAN single point, 2 runs (60 atoms): 11 s (18 k-points) and 26 s (75 k-points) on 16 vCPUs (AMD EPYC).", "r²SCAN single point with band energies, 2 runs (60 atoms, 18 k-points): 16 s (bands at 20 k-points) and 34 s (bands at 66 k-points) on 16 vCPUs (AMD EPYC).", "HSE06 single point with band energies (60 atoms, 18 k-points, bands at 4 k-points): 5.0 min on 16 vCPUs (AMD EPYC).", "r²SCAN+SOC single point with band energies (60 atoms, 18 k-points, with a search for the band edges over many further k-points): 27 min on 16 vCPUs (AMD EPYC).", "r²SCAN+SOC single point with independent-particle optics (60 atoms, 45 k-points, 360-point k-mesh for the optics, 324 empty bands): 64 min on 32 vCPUs (AMD EPYC).", "r²SCAN single point with independent-particle optics, 2 runs (60 atoms, 45 k-points, 162 empty bands): 4.9 min (360-point k-mesh for the optics) and 6.1 min on 16 vCPUs (AMD EPYC).", "Together these used 46 vCPU-hours."]}}